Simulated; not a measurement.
{"material": "amorphous SiO₂/largely crystalline HfO₂ with an oxide layer of 75% Lu and 25% P", "family": "dipole layers between amorphous silica and largely crystalline hafnia", "design": {"dopant": "Lu", "codopant": "P", "share": 25}, "added_cations_1e14_per_cm2": {"Lu": 5.44, "P": 1.81}, "method": "Learned potentials made this structure. NEP89 quenched the two films, and PET-MAD relaxed them, and then, with every mass set to 25 u, melted the middle of the stack at 5000 K, held it at 3200 K for 4.5 ps, cooled it to 1400 K in 9 ps and then to 100 K, and relaxed it. r²SCAN at 500 eV (PAW, Γ point, dipole correction) then relaxed it for up to 12 steps, towards 0.12 eV/Å. Atoms tagged 0 stayed where the potentials put them, and those tagged 2 moved as one body. The undoped stacks' and crystalline oxides' values were calculated beforehand in the DFT code, with the same PAW files. A threshold shift is the vacuum step of a blank, which is the same stack with a layer of HfO₂, less this stack's. In trials with P alone, no chain of bonds joined the silica to the hafnia in 3 of 16 cells. The shift of such a cell is that of two separate faces with the oxide between them, and not of a bonded gate stack.", "check_against_measurements": "This method missed its check: for six elements, differences between mean shifts were 0.32 V off, where 0.25 was allowed and predicting no change gives 0.44. That supports a large change's direction, and not its size. The other quantities are unchecked. No measured shift was compared for Lu. No measured shift was compared for P.", "limits": "There is no silicon channel, gate metal or fixed charge, and the layer was put at the interface by hand. The potentials have no explicit long-range electrostatics. PET-MAD's energies favour large dipoles more than r²SCAN's do, so it probably exaggerates differences between layers. The slab's free faces can set its gap. The melt's height is fixed by an assumed volume for each oxide, which the added thickness mostly repeats.", "note": "This is one small glass. Its step scatters from glass to glass by 0.6 to 1.2 V, depending on the layer, so only the mean of many is a prediction. A state's shares are as the DFT code divides it among the atoms, and another division would give other shares.", "zero_of_the_shifts": "The blank only adds HfO₂ to HfO₂, which should shift nothing, yet its vacuum step lies 0.26 ± 0.05 V from that of the stack with no layer, for an unknown cause. So the zero of these shifts is unsure by about that much, and those from the blank were mostly more negative than the measured ones.", "threshold_shift_of_all_cells_V": {"mean": -0.301, "standard_error": 0.088, "cells": 125, "mean_from_the_stack_with_no_layer": -0.046}, "r2SCAN": {"vacuum_step_hafnia_less_silica_eV": -3.726, "slab_gap_eV": 1.95, "highest_filled_state_shares": {"O": 0.83, "Si": 0.03, "Hf": 0.0, "P": 0.0, "Lu": 0.14}, "lowest_empty_state_shares": {"O": 0.42, "Si": 0.0, "Hf": 0.55, "P": 0.0, "Lu": 0.03}, "threshold_shift_V": 2.233, "largest_force_left_eV_per_angstrom": 0.057, "dopants": {"Lu": {"effective_coordination_number": 4.17, "oxygen_bond_angstrom": 2.139, "share_of_its_oxygens_on_Si": 0.38, "share_of_its_oxygens_on_Hf": 0.65}, "P": {"effective_coordination_number": 3.98, "oxygen_bond_angstrom": 1.543, "share_of_its_oxygens_on_Si": 0.12, "share_of_its_oxygens_on_Hf": 0.62}}, "Si_O_Si_bridges": 42, "oxygens_on_one_Si": 12, "O_O_bonds": 0}, "HSE06_on_that_structure": {"vacuum_step_hafnia_less_silica_eV": -3.963, "slab_gap_eV": 2.956}, "structure_from_the_learned_potentials": {"cell_angstrom": [10.5, 10.5, 29.0], "elements": "O Si Si O O Si Si O O Si O O Si O O O O O Si O O O O O O O O O Si O O Si O O O Si Si O O O Si O O O Si O O Si O O Si Si Si O Si O O O O Si O O Si Si Si O Si Si O O O O Hf Hf O Hf Hf O O O Hf Hf O O O O O O O O O O Hf O O O Hf Hf Hf O O O O O O Hf O Hf O O O O O O O O O Hf Hf Hf O O O Hf O O O Hf O O Hf Hf Hf O O Hf O O Hf O O Hf O Hf O P O Lu O O Lu Lu P Lu O Lu Lu O O O O O O O O O", "tags": "1000101111101001001100001010101011101111000010000101110001101010001001101211121122121222121222211212211122211212112222212111111212112122221111221111111111111111111111", "positions_angstrom": [[10.266, 10.456, 9.836], [2.773, 7.508, 5.892], [5.548, 6.995, 6.696], [3.584, 1.217, 7.637], [2.968, 1.231, 10.086], [3.217, 6.475, 8.403], [10.426, 6.573, 9.907], [1.774, 0.23, 12.148], [4.817, 10.046, 9.345], [6.17, 9.718, 10.249], [8.652, 2.073, 9.375], [2.497, 7.604, 7.492], [2.366, 9.443, 12.97], [8.548, 8.969, 5.734], [0.393, 4.509, 6.471], [9.122, 3.339, 13.414], [6.854, 7.806, 7.208], [10.115, 5.268, 8.834], [4.231, 1.022, 9.113], [4.155, 4.081, 10.322], [9.142, 8.653, 8.305], [6.147, 5.694, 5.935], [2.276, 0.732, 5.505], [8.913, 0.657, 7.271], [0.559, 2.187, 10.639], [10.33, 0.14, 5.127], [7.757, 1.159, 14.163], [8.212, 4.478, 7.178], [9.078, 1.702, 13.465], [4.796, 1.503, 5.355], [9.032, 6.919, 10.531], [2.027, 4.667, 6.425], [3.21, 6.741, 9.967], [9.129, 1.143, 11.942], [5.408, 2.087, 9.531], [0.05, 9.358, 8.725], [5.515, 3.722, 9.436], [2.623, 8.098, 12.086], [6.058, 0.028, 11.654], [6.317, 8.16, 10.533], [6.69, 4.342, 6.635], [7.545, 0.778, 5.011], [4.416, 7.71, 5.74], [2.776, 3.269, 6.015], [9.694, 1.355, 10.429], [5.593, 3.934, 7.778], [2.401, 5.958, 5.457], [9.656, 5.201, 7.286], [9.346, 6.672, 6.675], [0.083, 1.624, 16.824], [8.824, 0.057, 5.739], [1.943, 1.593, 11.247], [2.474, 6.632, 11.39], [0.689, 7.97, 9.383], [1.202, 10.078, 5.832], [2.55, 5.073, 7.913], [4.798, 6.534, 8.057], [0.977, 6.089, 11.08], [2.486, 2.867, 12.079], [6.364, 1.635, 5.768], [6.686, 4.551, 10.093], [6.475, 1.238, 7.35], [8.169, 4.554, 13.912], [3.366, 1.736, 6.122], [7.773, 1.135, 8.334], [0.888, 9.844, 7.423], [3.698, 3.933, 11.879], [8.456, 7.984, 7.0], [6.737, 3.186, 5.523], [4.77, 3.344, 12.981], [7.359, 10.422, 9.346], [1.851, 8.677, 5.239], [4.438, 9.34, 19.632], [4.473, 2.297, 23.563], [4.108, 6.009, 17.802], [7.847, 3.64, 19.815], [0.342, 1.152, 18.765], [2.722, 1.148, 23.987], [0.762, 7.048, 16.334], [3.75, 10.015, 13.7], [2.719, 10.214, 22.46], [6.225, 10.213, 22.458], [8.184, 8.849, 18.811], [4.472, 3.55, 21.981], [4.598, 10.081, 17.788], [6.224, 8.84, 23.928], [9.722, 8.839, 23.939], [7.983, 8.802, 21.977], [7.282, 0.513, 17.661], [2.72, 6.401, 23.989], [5.714, 7.614, 19.562], [4.472, 0.825, 22.172], [9.72, 4.959, 22.464], [7.972, 6.078, 22.169], [6.223, 1.148, 23.986], [9.584, 4.649, 20.404], [4.373, 6.076, 19.754], [4.472, 7.547, 23.56], [4.062, 9.984, 15.725], [0.964, 8.801, 21.977], [7.974, 3.552, 21.98], [1.024, 9.676, 18.094], [6.119, 10.189, 20.361], [6.604, 2.126, 19.536], [0.971, 0.828, 22.171], [2.719, 4.961, 22.466], [4.471, 6.075, 22.174], [0.838, 4.84, 19.519], [8.013, 5.055, 18.351], [6.224, 3.589, 23.934], [3.076, 7.755, 19.774], [7.974, 0.828, 22.168], [5.896, 9.662, 15.186], [9.986, 10.24, 20.193], [0.971, 3.55, 21.984], [2.718, 8.84, 23.928], [6.222, 6.4, 23.987], [7.974, 2.295, 23.562], [6.222, 4.962, 22.463], [5.601, 1.771, 17.627], [4.473, 8.8, 21.977], [0.559, 4.489, 17.716], [2.834, 4.823, 20.293], [7.879, 0.291, 19.545], [4.747, 1.544, 15.678], [1.379, 2.581, 19.514], [2.786, 10.406, 20.314], [7.974, 7.547, 23.559], [7.154, 7.111, 17.168], [9.718, 3.587, 23.938], [1.112, 8.605, 19.8], [0.685, 8.912, 16.01], [0.969, 7.548, 23.561], [3.688, 7.857, 16.108], [9.719, 6.396, 23.989], [9.722, 10.209, 22.462], [9.722, 1.144, 23.989], [0.97, 6.076, 22.173], [7.563, 7.038, 19.083], [6.186, 5.069, 20.274], [3.018, 5.355, 15.65], [7.19, 5.157, 16.46], [2.722, 3.59, 23.939], [0.971, 2.294, 23.566], [3.206, 5.458, 12.302], [0.946, 1.633, 15.525], [7.758, 5.69, 12.921], [3.27, 2.306, 20.373], [3.999, 2.211, 18.575], [8.946, 5.132, 15.326], [0.691, 5.077, 15.802], [5.83, 0.718, 13.48], [3.99, 6.37, 16.279], [4.691, 3.709, 15.025], [10.473, 1.284, 14.343], [7.195, 6.355, 11.013], [7.498, 9.214, 16.527], [1.597, 2.979, 15.294], [5.34, 5.93, 15.645], [6.844, 4.003, 14.73], [5.988, 3.642, 17.073], [0.387, 6.868, 19.476], [1.956, 0.466, 15.75], [1.41, 8.944, 14.17], [9.349, 9.267, 15.792], [9.104, 2.015, 19.297]]}, "structure_after_r2SCAN": {"cell_angstrom": [10.5, 10.5, 29.0], "elements": "O Si Si O O Si Si O O Si O O Si O O O O O Si O O O O O O O O O Si O O Si O O O Si Si O O O Si O O O Si O O Si O O Si Si Si O Si O O O O Si O O Si Si Si O Si Si O O O O Hf Hf O Hf Hf O O O Hf Hf O O O O O O O O O O Hf O O O Hf Hf Hf O O O O O O Hf O Hf O O O O O O O O O Hf Hf Hf O O O Hf O O O Hf O O Hf Hf Hf O O Hf O O Hf O O Hf O Hf O P O Lu O O Lu Lu P Lu O Lu Lu O O O O O O O O O", "tags": "1000101111101001001100001010101011101111000010000101110001101010001001101211121122121222121222211212211122211212112222212111111212112122221111221111111111111111111111", "positions_angstrom": [[10.182, 10.512, 9.783], [2.773, 7.508, 5.892], [5.548, 6.995, 6.696], [3.584, 1.217, 7.637], [2.969, 1.255, 10.097], [3.217, 6.475, 8.403], [10.407, 6.566, 9.899], [1.452, 0.316, 11.92], [4.792, 10.06, 9.278], [6.122, 9.785, 10.213], [8.586, 2.183, 9.276], [2.497, 7.604, 7.492], [2.098, 9.615, 12.805], [8.548, 8.969, 5.734], [0.393, 4.509, 6.471], [8.712, 3.694, 13.253], [6.854, 7.806, 7.208], [10.115, 5.268, 8.834], [4.212, 1.036, 9.096], [4.033, 4.122, 10.16], [9.142, 8.653, 8.305], [6.147, 5.694, 5.935], [2.276, 0.732, 5.505], [8.913, 0.657, 7.271], [0.5, 2.303, 10.387], [10.33, 0.14, 5.127], [7.436, 1.497, 13.961], [8.212, 4.478, 7.178], [8.755, 2.047, 13.27], [4.796, 1.503, 5.355], [9.031, 6.903, 10.56], [2.027, 4.667, 6.425], [3.193, 6.795, 9.975], [9.008, 1.433, 11.808], [5.371, 2.098, 9.553], [0.05, 9.358, 8.725], [5.47, 3.718, 9.403], [2.434, 8.158, 12.116], [5.935, 0.104, 11.597], [6.237, 8.233, 10.462], [6.69, 4.342, 6.635], [7.545, 0.778, 5.011], [4.416, 7.71, 5.74], [2.776, 3.269, 6.015], [9.631, 1.458, 10.302], [5.593, 3.934, 7.778], [2.401, 5.958, 5.457], [9.656, 5.201, 7.286], [9.346, 6.672, 6.675], [-0.379, 2.17, 16.618], [8.824, 0.057, 5.739], [1.81, 1.681, 11.087], [2.421, 6.695, 11.374], [0.676, 7.987, 9.428], [1.202, 10.078, 5.832], [2.55, 5.073, 7.913], [4.798, 6.534, 8.057], [0.963, 6.065, 11.076], [2.322, 2.958, 11.962], [6.364, 1.635, 5.768], [6.607, 4.497, 10.162], [6.475, 1.238, 7.35], [7.76, 4.89, 13.78], [3.366, 1.736, 6.122], [7.773, 1.135, 8.334], [0.888, 9.844, 7.423], [3.574, 3.963, 11.691], [8.456, 7.984, 7.0], [6.737, 3.186, 5.523], [4.646, 3.318, 12.764], [7.365, 10.47, 9.387], [1.851, 8.677, 5.239], [3.75, 9.968, 19.371], [3.748, 2.986, 23.31], [3.562, 6.512, 17.522], [7.157, 4.253, 19.562], [-0.313, 1.761, 18.572], [1.997, 1.837, 23.734], [0.306, 7.561, 16.24], [3.433, 10.355, 13.446], [1.995, 10.903, 22.207], [5.5, 10.901, 22.205], [7.522, 9.445, 18.587], [3.747, 4.238, 21.728], [3.949, 10.702, 17.567], [5.5, 9.529, 23.675], [8.998, 9.528, 23.686], [7.258, 9.49, 21.724], [6.672, 1.121, 17.412], [1.995, 7.09, 23.735], [5.004, 8.253, 19.271], [3.748, 1.514, 21.919], [8.995, 5.648, 22.211], [7.247, 6.766, 21.915], [5.498, 1.836, 23.733], [8.866, 5.292, 20.167], [3.676, 6.703, 19.459], [3.747, 8.236, 23.307], [3.561, 10.49, 15.459], [0.239, 9.49, 21.724], [7.25, 4.24, 21.726], [0.342, 10.255, 17.898], [5.412, 10.83, 20.118], [5.926, 2.726, 19.315], [0.246, 1.517, 21.918], [1.994, 5.649, 22.213], [3.746, 6.763, 21.92], [0.141, 5.416, 19.295], [7.327, 5.659, 18.113], [5.499, 4.278, 23.681], [2.376, 8.382, 19.499], [7.25, 1.517, 21.915], [5.431, 10.244, 15.039], [9.268, 10.877, 19.978], [0.246, 4.239, 21.731], [1.993, 9.529, 23.675], [5.497, 7.088, 23.734], [7.25, 2.984, 23.309], [5.497, 5.65, 22.21], [4.953, 2.357, 17.354], [3.748, 9.488, 21.724], [-0.062, 5.024, 17.501], [2.125, 5.492, 20.049], [7.194, 0.908, 19.295], [4.194, 2.082, 15.444], [0.712, 3.184, 19.351], [2.105, 11.076, 20.069], [7.249, 8.236, 23.306], [6.564, 7.708, 16.859], [8.993, 4.276, 23.685], [0.414, 9.182, 19.564], [0.236, 9.41, 15.826], [0.244, 8.237, 23.308], [3.232, 8.382, 15.888], [8.994, 7.084, 23.736], [8.998, 10.898, 22.209], [8.997, 1.833, 23.736], [0.245, 6.765, 21.92], [6.85, 7.642, 18.778], [5.483, 5.731, 20.03], [2.472, 5.915, 15.356], [6.63, 5.702, 16.187], [1.997, 4.279, 23.686], [0.246, 2.983, 23.313], [3.2, 5.486, 12.278], [0.539, 2.138, 15.359], [7.415, 6.095, 12.853], [2.648, 2.936, 20.091], [3.346, 2.885, 18.285], [8.467, 5.504, 15.206], [0.2, 5.612, 15.586], [5.493, 1.137, 13.206], [3.472, 6.883, 15.991], [4.207, 4.17, 14.667], [10.142, 1.708, 14.169], [7.104, 6.435, 10.822], [7.061, 9.818, 16.256], [1.18, 3.487, 15.133], [4.807, 6.422, 15.343], [6.372, 4.419, 14.532], [5.399, 4.207, 16.809], [-0.312, 7.458, 19.253], [1.532, 0.964, 15.614], [1.16, 9.295, 14.078], [8.917, 9.714, 15.501], [8.435, 2.648, 19.03]]}, "run_times": ["melt and quench of 2 cells with the learned potential PET-MAD, 64 runs (166 atoms): 4,031 to 7,036 s each on 4 vCPUs (AMD EPYC).", "r²SCAN relaxation, 126 runs (166 atoms): 109 to 1,159 s each on 16 vCPUs (AMD EPYC, Intel Xeon).", "HSE06 single point, 4 runs (166 atoms): 487 to 1,197 s each on 16 vCPUs (AMD EPYC, Intel Xeon)."]}